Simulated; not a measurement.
{"reaction": "NbOF3 → NbOF2 + F", "what": "Loss of F from trifluorooxoniobium as a radical, in the gas", "about": "Each species is calculated as one uncharged molecule in vacuum, in its lowest form found, whatever its form in a real solid, liquid or vapour. Molecules are chosen to fill series, and some have never been made.", "series": ["Loss of F from MOF3 as a radical, in the gas", "Loss of X from Nb(O)X3 as a radical, in the gas"], "method": {"program": "The DFT code, in Gaussian basis sets, with all electrons and scalar relativity (X2C).", "structures": "Shapes, conformers and spins were searched with the learned potential OrbMol-v2. The lowest few of each spin were then relaxed in PBE0-D3(BJ), which also gave the harmonic vibrations. That used x2c-TZVPPall on C and H, and the energies' basis on other atoms.", "energies": "Single points on those structures, each with a search for lower electronic states, in x2c-TZVPPall (quadruple zeta from K on) with added diffuse functions, and with no counterpoise correction. Open shells are unrestricted, and so is a singlet where that lowers it. Each species has the spin that is lowest in ωB97M-V, which is the main method. ωB97M(2) is a double hybrid. Its second-order term can fail badly for a partly filled d shell, above all in the first row.", "CCSD(T)": "On restricted Hartree–Fock orbitals, in x2c-TZVPPall, plus MP2's change on going to x2c-QZVPPall with added diffuse functions. Hf to Hg instead have cc-pwCVTZ-PP and cc-pwCVQZ-PP, with core potentials. The valence is correlated, with any shells just under it, and the rest is frozen. It isn't extrapolated to a complete basis.", "thermal_terms": "An ideal gas at 1 bar, of rigid rotors with PBE0-D3(BJ)'s unscaled harmonic vibrations. The entropy of modes under about 100 cm⁻¹ is damped by Grimme's formula. Only one conformer counts, so entropies and free energies of floppy molecules are rough. All the methods share these terms, and the spin–orbit shift.", "charges_and_bond_orders": "Intrinsic charges and spin populations come from the DFT code's own form of intrinsic atomic orbitals, and bond orders are Wiberg–Mayer indices in similar orbitals.", "spin_orbit_coupling": "Its shift is that of self-consistent two-component PBE0, in a triple-zeta basis with spin–orbit core potentials on heavy atoms. A light degenerate radical has its first-order lowering instead, and a free F, Cl or Br atom has its hydride's shift plus that lowering (an atom's from the DFT code's built-in PBE atom)."}, "check_against_measurements": "This reaction counts as unchecked, as the check had too few cases like it. On 30 measured transition metals' bond enthalpies (nearly all to F, Cl or methyl, and none of them to Zr or Hf), ωB97M-V is off by a mean of 18 kJ/mol (4.8%), and passes the marks that were set beforehand.", "check_of_the_search": "Of 139 random reactions that were searched again, with 2.5 times the effort and other random starts, 0 of 263 species and 2 of 32 saddles came out over 4 kJ/mol lower. The largest fall in a barrier was 41 kJ/mol (13%). The reaction enthalpies moved by a mean of 0.1 kJ/mol (0.04%). That leaves out 1 whose repeat hadn't ended.", "products_less_reactants": {"enthalpy_at_298_K_kJ_per_mol": {"ωB97M-V": 600.9, "PBE0-D3(BJ)": 593.6, "r²SCAN-D4": 612.4, "ωB97M(2)": 600.7, "CCSD(T)": 598.4}, "agreement": "The 5 values agree on its sign. They span 19 kJ/mol, or 3% of ωB97M-V's.", "its_parts_kJ_per_mol": {"ωB97M-V electronic energy": 606.8, "spin–orbit shift": -1.8, "PBE0-D3(BJ) zero-point energy": -8.1, "heating to 298 K": 4.1}, "PBE0-D3(BJ)_entropy_at_298_K_J_per_mol_K": 155, "ωB97M-V_Gibbs_energy_at_1_bar_kJ_per_mol": {"298 K": 555, "500 K": 524, "700 K": 493}, "D3(BJ)_dispersion's_part_of_PBE0's_value_kJ_per_mol": 2.1}, "the_broken_bond_in_PBE0-D3(BJ)": {"ligand": "F", "distances_Å": {"Nb–F": 1.857}, "bond_order": 0.8, "relaxed_force_constant_N_per_m": 447, "ligand's_intrinsic_charge_e": -0.48, "ligand's_Bader_charge_e": -0.65, "electronic_energy_to_part_the_unrelaxed_fragments_kJ_per_mol": 614, "their_relaxation_afterwards_kJ_per_mol": {"the rest": -15, "the ligand": 0}}, "ceilings_on_the_rate": {"method": "A rough ceiling, as no path was searched: the equilibrium constant, times the rate at which the two products would rejoin if every collision of hard spheres 5 Å across did so, and at most kT/h. A barrier to rejoining, a change of spin or the need to line up makes the real rate lower, perhaps by powers of ten. It's the forward rate alone, in the high-pressure limit, so a small molecule at a reactor's pressure can be far slower, and a surface far faster. The rates aren't checked against measurements, and an error of 10 kJ/mol changes one 8-fold at 300 °C. The methods share their entropies, whose error can be tenfold too, and isn't in the spread.", "200 °C": {"log10_of_the_rate_per_s": {"ωB97M-V": -48.3, "PBE0-D3(BJ)": -47.5, "r²SCAN-D4": -49.6, "ωB97M(2)": -48.3, "CCSD(T)": -48.0}, "spread_across_methods_in_powers_of_ten": 2.1, "in_ωB97M-V": {"set_by": "the products' parting", "ΔH_kJ_per_mol": 601, "log10_of_the_prefactor_of_exp(−ΔH/RT)_per_s": 18.1}}, "300 °C": {"log10_of_the_rate_per_s": {"ωB97M-V": -36.8, "PBE0-D3(BJ)": -36.1, "r²SCAN-D4": -37.8, "ωB97M(2)": -36.8, "CCSD(T)": -36.5}, "spread_across_methods_in_powers_of_ten": 1.7, "in_ωB97M-V": {"set_by": "the products' parting", "ΔH_kJ_per_mol": 601, "log10_of_the_prefactor_of_exp(−ΔH/RT)_per_s": 18.0}}, "400 °C": {"log10_of_the_rate_per_s": {"ωB97M-V": -28.7, "PBE0-D3(BJ)": -28.1, "r²SCAN-D4": -29.6, "ωB97M(2)": -28.7, "CCSD(T)": -28.5}, "spread_across_methods_in_powers_of_ten": 1.5, "in_ωB97M-V": {"set_by": "the products' parting", "ΔH_kJ_per_mol": 601, "log10_of_the_prefactor_of_exp(−ΔH/RT)_per_s": 18.0}}}, "species": [{"species": "NbOF3", "name": "trifluorooxoniobium", "formula": "F3NbO", "spin": "singlet", "starts_relaxed": {"by the learned potential": 16, "by DFT, until clearly higher": 3}, "in_PBE0-D3(BJ)": {"bonds_to_the_centre": [{"ligand": "O", "count": 1, "distances_Å": {"Nb–O": 1.676}, "bond_order": 2.04, "relaxed_force_constant_N_per_m": 883, "ligand's_intrinsic_charge_e": -0.53}, {"ligand": "F", "count": 3, "distances_Å": {"Nb–F": 1.857}, "bond_order": 0.8, "relaxed_force_constant_N_per_m": 447, "ligand's_intrinsic_charge_e": -0.48}], "angles_degrees": {"F–Nb–F": [111], "F–Nb–O": [108]}, "centre's_charge_e": {"intrinsic": 1.97, "Bader": 2.85}, "dipole_moment_D": 1.19, "highest_filled_level_eV": -10.72, "orbital_gap_eV": 8.44, "zero_point_energy_kJ_per_mol": 25.6, "entropy_at_298_K_J_per_mol_K": 322, "strongest_harmonic_infrared_bands_[cm⁻¹,km/mol]": [[173, 20], [269, 21], [694, 68], [715, 398], [1062, 183]], "atoms_Å": "Nb 0.000 0.000 0.000; O 0.418 -1.622 -0.031; F 0.069 0.640 -1.741; F 1.223 0.886 1.081; F -1.718 0.132 0.691"}}, {"species": "NbOF2", "name": "difluorooxoniobium", "formula": "F2NbO", "spin": "doublet", "⟨S²⟩_in_ωB97M-V": 0.752, "starts_relaxed": {"by the learned potential": 16, "by DFT, until clearly higher": 5}, "in_PBE0-D3(BJ)": {"bonds_to_the_centre": [{"ligand": "O", "count": 1, "distances_Å": {"Nb–O": 1.681}, "bond_order": 2.09, "relaxed_force_constant_N_per_m": 846, "ligand's_intrinsic_charge_e": -0.54}, {"ligand": "F", "count": 2, "distances_Å": {"Nb–F": 1.875}, "bond_order": 0.78, "relaxed_force_constant_N_per_m": 408, "ligand's_intrinsic_charge_e": -0.51}], "angles_degrees": {"F–Nb–F": [126], "F–Nb–O": [114]}, "centre's_charge_e": {"intrinsic": 1.56, "Bader": 2.29}, "centre's_intrinsic_spin_population": 1.03, "dipole_moment_D": 1.76, "highest_filled_level_eV": -6.86, "orbital_gap_eV": 3.88, "zero_point_energy_kJ_per_mol": 17.4, "entropy_at_298_K_J_per_mol_K": 318, "strongest_harmonic_infrared_bands_[cm⁻¹,km/mol]": [[176, 8], [258, 6], [653, 79], [702, 200], [1041, 191]], "atoms_Å": "Nb 0.000 0.000 0.000; O 0.419 0.812 -1.411; F 1.465 -0.447 1.081; F -1.610 -0.953 -0.122"}}, {"species": "F", "name": "fluorine atom", "formula": "F", "smiles": "[F]", "spin": "doublet", "⟨S²⟩_in_ωB97M-V": 0.752}], "run_times": ["search over shapes, conformers and spins, with the learned potential OrbMol-v2, 2 runs (4 to 5 atoms): 20 to 21 s each on 4 vCPUs (AMD EPYC).", "PBE0-D3(BJ) relaxations and vibrations, in the DFT code, 3 runs (1 to 5 atoms): 4 to 475 s each on 4 vCPUs (AMD EPYC).", "single points in four functionals, with PBE0's charges and bond orders, in the DFT code, 3 runs (1 to 5 atoms): 3 to 72 s each on 4 vCPUs (AMD EPYC).", "PBE0 single points without and with spin–orbit coupling, in the DFT code, 3 runs (2 to 5 atoms): 3 to 37 s each on 4 vCPUs (AMD EPYC).", "CCSD(T) in a triple-zeta basis, and MP2 in a quadruple-zeta one, in the DFT code, 2 runs (4 to 5 atoms): 42 to 100 s each on 8 vCPUs (AMD EPYC).", "CCSD(T) in a triple-zeta basis, and MP2 in a quadruple-zeta one, in the DFT code (1 atoms): 4 s on 4 vCPUs (AMD EPYC).", "PBE0-D3(BJ) single points of the two unrelaxed fragments, in the DFT code (4 atoms): 13 s on 4 vCPUs (AMD EPYC)."]}